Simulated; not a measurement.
{"formula": "Ca3Ga2", "space_group": "C2/c", "property": "relaxed structure and formation energy", "method": {"name": "r²SCAN", "program": "dft", "known_error": "On alloys and other crystals with few anions or none in our tests, it missed measured formation enthalpies by 0.05 eV per atom and volumes by 1.5% on average. Its competing phases and elements may have used any of our builds. Put on one zero, their energies agreed within 0.13 meV per atom in nine of ten, but about one magnetic run in fifty ended in another state."}, "notes": ["A learned potential took the relaxation's first steps, and DFT finished it. No distortion of lower symmetry was looked for, except any that an order of spins or orbitals brings, so the crystal may be unstable against one.", "The hull is built from a list of measured and predicted phases of these elements, in the same method. Most of those were relaxed by a learned potential and then loosely by DFT, which in a few left the potential's cell as it was.", "The states at the Fermi level are averaged over about 0.1 eV.", "A label such as Ca1 counts that element's sites, in the structure's order.", "The formation energy is relative to fcc Ca and α-Ga.", "Our list of phases has no other structure of this formula, so none was compared."], "structure": {"cell": {"a": 8.422, "b": 8.211, "c": 8.307, "beta": 109.15}, "sites": [["Ca", "4e", 0, 0.1784, 0.25], ["Ca", "8f", 0.205, 0.457, 0.9705], ["Ga", "8f", 0.0933, 0.2112, 0.6574]], "relaxed_in": "r²SCAN", "before_relaxation": {"source": "a guess, made by putting other elements into another crystal's structure, and relaxing or resizing it with learned potentials", "space_group": "C2/c", "cell": {"a": 8.463, "b": 8.239, "c": 8.338, "beta": 108.42}, "sites": [["Ca", "4e", 0, 0.1839, 0.25], ["Ca", "8f", 0.2075, 0.4585, 0.9741], ["Ga", "8f", 0.092, 0.2133, 0.6577]]}}, "values": {"formation_energy_eV_per_atom": -0.453, "energy_above_hull_meV_per_atom": 9, "cohesive_energy_eV_per_atom": 2.84, "band_gap_eV": 0.0, "states_at_fermi_level_per_eV_per_atom": 0.56, "unenhanced_sommerfeld_coefficient_mJ_per_K2_per_mol_of_atoms": 1.33, "density_g_per_cm3": 3.18, "volume_Å3_per_atom": 27.13, "magnetic_order": "none", "dimensions_of_bonding": 3, "is_polar": false, "nearest_neighbours_Å": {"Ga–Ga": 2.53, "Ca–Ga": 3.09}, "neighbours": {"Ca1": "6 Ga (2 at 3.22, 2 at 3.38 and 2 at 3.44 Å) and 8 Ca at 3.33 to 4.03 Å", "Ca2": "6 Ga at 3.09 to 3.42 Å and 9 Ca at 3.33 to 4.21 Å", "Ga": "1 Ga at 2.53 Å and 9 Ca at 3.09 to 3.44 Å"}, "lowest_mixture_of_other_formulas": [{"formula": "Ca8Ga7", "space_group": "P2_13", "share_of_atoms": 0.639, "formation_energy_eV_per_atom": -0.519, "structure_is_by_analogy": true}, {"formula": "Ca28Ga11", "space_group": "Imm2", "share_of_atoms": 0.361, "formation_energy_eV_per_atom": -0.362, "structure_is_from": "the Materials Project"}], "energy_above_that_mixture_meV_per_atom": 9}, "notes_on_the_results": {"notes": ["The relaxed crystal is itself among the listed phases, one built by analogy with a form of Eu₃Ga₂.", "No moments survive from a start with parallel spins."]}, "run_times": {"relaxation_and_ground_state": ["The learned potential PET-MAD, first guess at the structure, which DFT may not use (10 atoms): 12 s on 4 vCPUs (AMD EPYC).", "r²SCAN single point, 2 runs (10 atoms): 12 s (147 k-points, light settings) and 18 s (36 k-points, spin-polarised) on 4 vCPUs (AMD EPYC).", "r²SCAN single point, 2 runs (10 atoms): 9 s (300 k-points) and 16 s (147 k-points, spin-polarised, light settings) on 16 vCPUs (AMD EPYC).", "r²SCAN relaxation (10 atoms, 144 k-points, 6 steps): 13 s on 16 vCPUs (AMD EPYC).", "r²SCAN single point with band energies (10 atoms, 192 k-points, bands at 222 k-points): 14 s on 16 vCPUs (AMD EPYC).", "Together these used 17 vCPU-minutes."]}}